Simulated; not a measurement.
{"formula": "Sr2SnSe3", "space_group": "C2/c", "property": "large polarons", "method": {"name": "r²SCAN+rVV10, by Fröhlich's model and Feynman's solution of it, from the band masses, the Born charges and the vibrations at Γ, with the response to a field in r²SCAN", "program": "dft", "known_error": "In our tests on six simple semiconductors and halides, the electrons' coupling lay within 20% of the value that follows from measurements in five (listed by Devreese, arXiv:cond-mat/0004497) and was half of it in CuCl (whose measured phonon we took from memory), and holes, edges of d or f bands and compounds of Pb, Bi or Po weren't tested."}, "notes": ["Spin–orbit coupling is left out. Where an edge is made of the levels of Sn or Se, other than s levels, it can change that carrier's mass severalfold, and the other values change with the mass.", "Masses are in electron masses, at the polar phonons' energy from each band edge, and α is the Fröhlich coupling. The model leaves out short-range forces, which can trap a carrier whatever its α.", "Here k is in the reciprocal vectors of the cell that is given.", "The remaining notes are on the crystal's structure and ground state.", "The gap in r²SCAN+rVV10 is typically 20 to 30% too narrow, by our tests."], "caution": "Some of these results are doubtful; see the notes after them.", "structure": {"cell": {"a": 13.845, "b": 6.197, "c": 8.737, "beta": 108.4}, "sites": [["Sr", "8f", 0.1663, 0.0006, 0.0831], ["Sn", "4e", 0, 0.4882, 0.25], ["Se", "4e", 0, 0.0375, 0.25], ["Se", "8f", 0.1646, 0.4996, 0.5824]], "relaxed_in": "r²SCAN+rVV10", "starting_structure": "a calculated one from the Alexandria database"}, "values": {"electron_frohlich_coupling": null, "electron_polaron_binding_meV": null, "electron_polaron_mass_m_e": null, "hole_frohlich_coupling": null, "hole_polaron_binding_meV": null, "hole_polaron_mass_m_e": null, "mean_longitudinal_polar_phonon_meV": null}, "ground_state": {"method": "r²SCAN+rVV10", "program": "dft", "energy_above_hull_meV_per_atom": 34, "magnetic_order": "none"}, "notes_on_the_results": {"notes": ["A polar vibration is so soft that the coupling depends on small errors in the forces. The lowest polar one lies at 26 cm⁻¹, and its kinetic energy is 75% Sn and 16% Se. Adding (2.5 meV)² to the square of each vibration's energy changes the coupling by more than our limit of 8%.", "ε∞ is 7.28 and ε₀ is 48.2, and 1/ε∞ − 1/ε₀, as a mean over directions, is 0.110. The longitudinal polar modes that screen most lie between 6 and 24 meV. One mean stands for them only roughly. Of all this, only ε∞ counts as a value.", "Electrons, at the zone-boundary point k = (0.5, 0.5, 0): the conductivity mass is 0.23, and α uses ⟨√m⟩² = 0.40. Summed over the polar modes, α is 2.18, and with a mean phonon of 17 meV the length √(ħ/2mω) is 23.8 Å. The polaron is bound by 37.5 meV, and its mass is 0.48. With the band's anisotropy, the coupling is taken to add to the polaron's mass as α = 3.36 would in a round band. By direction and band, the masses run from about 0.088 to 1.7 or more, so one mass stands for them only roughly. None of these numbers for the electrons counts as a value, since they rest on that soft vibration.", "Holes, at the zone-boundary point k = (0.5, 0.5, −0.5): the conductivity mass is 0.49, and α uses ⟨√m⟩² = 0.98. Summed over the polar modes, α is 3.45, and with a mean phonon of 17 meV the length √(ħ/2mω) is 15.2 Å. The polaron is bound by 60.3 meV, and its mass is 3.2. With the band's anisotropy, the coupling is taken to add to the polaron's mass as α = 5.93 would in a round band. By direction and band, the masses run from about 0.17 to 22 or more, so one mass stands for them only roughly. The polaron's mass is unsure, since at so strong a coupling it rises steeply with any error in α, and the carrier may trap itself. None of these numbers for the holes counts as a value, since they rest on that soft vibration.", "The lowest vibration at Γ, at 14 cm⁻¹, is too near zero to tell whether the crystal would distort."]}, "run_times": {"this_property": ["r²SCAN+rVV10 finite-difference Γ-point phonons with their ground state (12 atoms, 36 k-points): 2.2 min on 16 vCPUs (Intel Xeon).", "r²SCAN DFPT permittivity and Born charges with their ground state (12 atoms, 36 k-points, 135-point k-mesh for the density and further k-points of its own for the field's response): 6.0 min on 16 vCPUs (Intel Xeon).", "r²SCAN+rVV10 single point with band energies, 2 runs (12 atoms, 30 k-points, bands at 189 k-points): 25 to 26 s each on 16 vCPUs (Intel Xeon).", "Together these used 2.4 vCPU-hours."]}}